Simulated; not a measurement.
{"formula": "Sr2ZnGe2O7", "space_group": "P-42_1m", "property": "infrared spectrum", "method": {"name": "r²SCAN, from the harmonic vibrations at Γ and the Born charges", "program": "dft", "known_error": "In our tests of r²SCAN on 200 measured infrared and Raman lines of 41 crystals, half of the frequencies were within 1.6% and nine in ten within 7%, soft ones worst, but no intensity was compared with a measurement."}, "notes": ["By symmetry, the optical modes are 10A1 + 7B1, seen in Raman spectra alone; 10B2 + 18E, seen in both Raman and infrared spectra; and 6A2, seen in neither.", "Only a few kinds of bond are examined in naming a mode's motion, so it may also stretch others.", "The lines are at their harmonic, transverse frequencies. Stability away from Γ wasn't calculated. Intensities are areas, averaged over directions and for a mole of the formula as it's written. A relative one has the largest as 100, and is null where symmetry forbids the line. Brackets give the direction of the field that is absorbed. Only the main shares of the kinetic energy are given.", "The remaining notes are on the crystal's structure and ground state.", "The gap in r²SCAN is typically 20 to 30% too narrow, by our tests."], "structure": {"cell": {"a": 8.153, "c": 5.33}, "sites": [["Sr", "4e", 0.1651, 0.6651, 0.4932], ["Zn", "2a", 0, 0, 0], ["Ge", "4e", 0.3569, 0.8569, 0.0474], ["O", "2c", 0, 0.5, 0.8199], ["O", "4e", 0.3616, 0.8616, 0.7245], ["O", "8f", 0.082, 0.1787, 0.7931]], "relaxed_in": "r²SCAN", "starting_structure": "a measured one from the Crystallography Open Database"}, "values": {"infrared_active_lines": 28, "strongest_line_cm-1": 310, "its_intensity_km_per_mol": 1352, "total_intensity_km_per_mol": 5840, "highest_polar_longitudinal_frequency_cm-1": 863, "lines": [{"frequency_cm-1": 62, "symmetry": "B1", "relative_intensity": null, "raman_active": true, "kinetic_energy": "Sr 87%"}, {"frequency_cm-1": 66, "symmetry": "E (⊥ c)", "relative_intensity": 0, "raman_active": true, "kinetic_energy": "O 37%, Sr 37%"}, {"frequency_cm-1": 74, "symmetry": "A2", "relative_intensity": null, "raman_active": false, "kinetic_energy": "Sr 66%, O 29%"}, {"frequency_cm-1": 105, "symmetry": "E (⊥ c)", "relative_intensity": 14, "raman_active": true, "kinetic_energy": "Sr 61%, Ge 18%, O 16%"}, {"frequency_cm-1": 108, "symmetry": "E (⊥ c)", "relative_intensity": 2, "raman_active": true, "kinetic_energy": "Ge 46%, Zn 19%, Sr 17%", "motion": "shifts Ge₂O₇ groups"}, {"frequency_cm-1": 111, "symmetry": "A1", "relative_intensity": null, "raman_active": true, "kinetic_energy": "Sr 97%"}, {"frequency_cm-1": 120, "symmetry": "E (⊥ c)", "relative_intensity": 0, "raman_active": true, "kinetic_energy": "Sr 75%"}, {"frequency_cm-1": 120, "symmetry": "B1", "relative_intensity": null, "raman_active": true, "kinetic_energy": "Zn 72%"}, {"frequency_cm-1": 131, "symmetry": "B1", "relative_intensity": null, "raman_active": true, "kinetic_energy": "O 53%, Ge 46%", "motion": "turns Ge₂O₇ groups"}, {"frequency_cm-1": 135, "symmetry": "A1", "relative_intensity": null, "raman_active": true, "kinetic_energy": "Sr 54%, Ge 26%, O 20%"}, {"frequency_cm-1": 137, "symmetry": "B2 (∥ c)", "relative_intensity": 5, "raman_active": true, "kinetic_energy": "Zn 58%, Sr 28%"}, {"frequency_cm-1": 142, "symmetry": "A2", "relative_intensity": null, "raman_active": false, "kinetic_energy": "Ge 40%, O 32%, Sr 28%", "motion": "turns Ge₂O₇ groups"}, {"frequency_cm-1": 149, "symmetry": "E (⊥ c)", "relative_intensity": 4, "raman_active": true, "kinetic_energy": "O 70%, Ge 23%"}, {"frequency_cm-1": 157, "symmetry": "A1", "relative_intensity": null, "raman_active": true, "kinetic_energy": "Ge 51%, O 26%, Sr 22%", "motion": "shifts Ge₂O₇ groups"}, {"frequency_cm-1": 160, "symmetry": "B2 (∥ c)", "relative_intensity": 5, "raman_active": true, "kinetic_energy": "Sr 61%, Ge 16%"}, {"frequency_cm-1": 176, "symmetry": "E (⊥ c)", "relative_intensity": 0, "raman_active": true, "kinetic_energy": "O 32%, Zn 26%, Sr 22%"}, {"frequency_cm-1": 193, "symmetry": "E (⊥ c)", "relative_intensity": 13, "raman_active": true, "kinetic_energy": "Sr 42%, O 38%"}, {"frequency_cm-1": 200, "symmetry": "B2 (∥ c)", "relative_intensity": 13, "raman_active": true, "kinetic_energy": "Sr 63%, O 17%, Ge 17%"}, {"frequency_cm-1": 215, "symmetry": "A2", "relative_intensity": null, "raman_active": false, "kinetic_energy": "O 93%", "motion": "bends Ge₂O₇ groups"}, {"frequency_cm-1": 216, "symmetry": "A1", "relative_intensity": null, "raman_active": true, "kinetic_energy": "O 44%, Ge 30%, Sr 26%", "motion": "bends Ge₂O₇ groups"}, {"frequency_cm-1": 216, "symmetry": "E (⊥ c)", "relative_intensity": 11, "raman_active": true, "kinetic_energy": "Zn 56%, O 21%, Ge 20%"}, {"frequency_cm-1": 225, "symmetry": "B1", "relative_intensity": null, "raman_active": true, "kinetic_energy": "O 99%", "motion": "bends Ge₂O₇ groups"}, {"frequency_cm-1": 226, "symmetry": "B2 (∥ c)", "relative_intensity": 0, "raman_active": true, "kinetic_energy": "Ge 52%, O 45%", "motion": "bends Ge₂O₇ groups"}, {"frequency_cm-1": 246, "symmetry": "E (⊥ c)", "relative_intensity": 4, "raman_active": true, "kinetic_energy": "O 84%", "motion": "bends Ge₂O₇ groups"}, {"frequency_cm-1": 255, "symmetry": "A1", "relative_intensity": null, "raman_active": true, "kinetic_energy": "O 99%", "motion": "bends Ge₂O₇ groups"}, {"frequency_cm-1": 278, "symmetry": "E (⊥ c)", "relative_intensity": 0, "raman_active": true, "kinetic_energy": "O 75%", "motion": "bends Ge₂O₇ groups"}, {"frequency_cm-1": 282, "symmetry": "B2 (∥ c)", "relative_intensity": 0, "raman_active": true, "kinetic_energy": "O 80%", "motion": "bends Ge₂O₇ groups"}, {"frequency_cm-1": 304, "symmetry": "B1", "relative_intensity": null, "raman_active": true, "kinetic_energy": "O 68%, Ge 31%", "motion": "bends Ge₂O₇ groups"}, {"frequency_cm-1": 309, "symmetry": "A2", "relative_intensity": null, "raman_active": false, "kinetic_energy": "O 65%, Ge 31%", "motion": "bends Ge₂O₇ groups"}, {"frequency_cm-1": 310, "symmetry": "E (⊥ c)", "relative_intensity": 100, "raman_active": true, "kinetic_energy": "O 77%, Ge 22%", "motion": "bends Ge₂O₇ groups"}, {"frequency_cm-1": 364, "symmetry": "A1", "relative_intensity": null, "raman_active": true, "kinetic_energy": "O 67%, Ge 32%", "motion": "bends Ge₂O₇ groups"}, {"frequency_cm-1": 407, "symmetry": "E (⊥ c)", "relative_intensity": 3, "raman_active": true, "kinetic_energy": "O 87%", "motion": "bends Ge₂O₇ groups"}, {"frequency_cm-1": 409, "symmetry": "B2 (∥ c)", "relative_intensity": 3, "raman_active": true, "kinetic_energy": "O 89%", "motion": "bends Ge₂O₇ groups"}, {"frequency_cm-1": 413, "symmetry": "B1", "relative_intensity": null, "raman_active": true, "kinetic_energy": "O 80%, Zn 16%", "motion": "bends Ge₂O₇ groups"}, {"frequency_cm-1": 445, "symmetry": "E (⊥ c)", "relative_intensity": 8, "raman_active": true, "kinetic_energy": "O 82%", "motion": "stretches Zn–O"}, {"frequency_cm-1": 461, "symmetry": "A2", "relative_intensity": null, "raman_active": false, "kinetic_energy": "O 98%", "motion": "bends Ge₂O₇ groups"}, {"frequency_cm-1": 473, "symmetry": "A1", "relative_intensity": null, "raman_active": true, "kinetic_energy": "O 82%, Ge 18%", "motion": "stretches Ge–O symmetrically"}, {"frequency_cm-1": 482, "symmetry": "B2 (∥ c)", "relative_intensity": 12, "raman_active": true, "kinetic_energy": "O 73%, Ge 21%", "motion": "bends Ge₂O₇ groups"}, {"frequency_cm-1": 497, "symmetry": "E (⊥ c)", "relative_intensity": 0, "raman_active": true, "kinetic_energy": "O 81%", "motion": "bends Ge₂O₇ groups"}, {"frequency_cm-1": 509, "symmetry": "B2 (∥ c)", "relative_intensity": 37, "raman_active": true, "kinetic_energy": "O 76%, Ge 22%", "motion": "stretches Ge–O symmetrically"}, {"frequency_cm-1": 524, "symmetry": "A1", "relative_intensity": null, "raman_active": true, "kinetic_energy": "O 83%, Ge 17%"}, {"frequency_cm-1": 707, "symmetry": "E (⊥ c)", "relative_intensity": 78, "raman_active": true, "kinetic_energy": "O 92%", "motion": "stretches Ge–O"}, {"frequency_cm-1": 710, "symmetry": "E (⊥ c)", "relative_intensity": 44, "raman_active": true, "kinetic_energy": "O 83%, Ge 17%", "motion": "stretches Ge–O antisymmetrically"}, {"frequency_cm-1": 726, "symmetry": "B1", "relative_intensity": null, "raman_active": true, "kinetic_energy": "O 85%", "motion": "stretches Ge–O antisymmetrically"}, {"frequency_cm-1": 767, "symmetry": "B2 (∥ c)", "relative_intensity": 20, "raman_active": true, "kinetic_energy": "O 94%", "motion": "stretches Ge–O symmetrically"}, {"frequency_cm-1": 770, "symmetry": "A1", "relative_intensity": null, "raman_active": true, "kinetic_energy": "O 95%", "motion": "stretches Ge–O symmetrically"}, {"frequency_cm-1": 772, "symmetry": "E (⊥ c)", "relative_intensity": 3, "raman_active": true, "kinetic_energy": "O 82%, Ge 18%", "motion": "stretches Ge–O antisymmetrically"}, {"frequency_cm-1": 785, "symmetry": "B2 (∥ c)", "relative_intensity": 36, "raman_active": true, "kinetic_energy": "O 81%, Ge 19%", "motion": "stretches Ge–O antisymmetrically"}, {"frequency_cm-1": 788, "symmetry": "A2", "relative_intensity": null, "raman_active": false, "kinetic_energy": "O 84%, Ge 16%", "motion": "stretches Ge–O antisymmetrically"}, {"frequency_cm-1": 795, "symmetry": "A1", "relative_intensity": null, "raman_active": true, "kinetic_energy": "O 83%, Ge 17%", "motion": "stretches Ge–O antisymmetrically"}, {"frequency_cm-1": 853, "symmetry": "E (⊥ c)", "relative_intensity": 14, "raman_active": true, "kinetic_energy": "O 95%", "motion": "stretches Ge–O antisymmetrically"}]}, "ground_state": {"method": "r²SCAN", "program": "dft", "energy_above_hull_meV_per_atom": 0, "magnetic_order": "none"}, "notes_on_the_results": {"notes": ["The Born charges, as means over directions and each element's atoms, are 2.48 for Sr, 2.03 for Zn, 2.93 for Ge and −1.84 for O. A line's dipole needn't follow from the mean Born charges, since their principal values run from 1.47 to 2.31 for Zn and from −2.99 to −1.39 for O."]}, "run_times": {"this_property": ["r²SCAN DFPT Γ-point phonons, permittivity and Born charges with their ground state (24 atoms, 24 k-points, further k-points of its own for the field's response): 87 s on 16 vCPUs (AMD EPYC)."]}}